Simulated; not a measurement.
{"formula": "NiRh5Se8", "space_group": "F-43m", "property": "optical response and colour of a metal", "method": {"name": "r²SCAN", "program": "dft", "known_error": "In our tests on 21 metals, its reflectance near 633 nm missed the measured one by 4 percentage points in the median, but by 19 to 28 in copper, TiN and AuAl₂, and in an earlier test by 38 in VN."}, "notes": ["The spectrum is that of independent particles, without local fields or spin–orbit coupling. The free electrons' damping isn't calculated, but taken as 0.1 eV. The transitions between bands are smeared by 0.1 eV, and their lifetimes, which would smooth peaks and dips, are left out.", "A reflectance is a flat surface's at normal incidence, and the colour is that of its mirror reflection in daylight. They and ε are means over polarisations. The film is free-standing and has that mean ε, and the sunlight is AM1.5G. The sphere is far smaller than the wavelength, and a value for a range is a mean over photon energy.", "The lowest plasmon is taken as the first energy at which ε₁ rises through zero with an ε₂ under 2, or under 5 if that zero is sharp. The strongest peak of energy loss can lie far higher. Over 8 eV ε₁ often grazes zero, so the plasmon can be many eV wide, and another zero could have counted. Its energy hasn't been tested against measurement."], "values": {"unscreened_plasma_energy_of_free_electrons_eV": 2.32, "lowest_plasmon_eV": 20.33, "interband_onset_eV": null, "reflectance_percent": {"450 nm": 46, "550 nm": 50, "633 nm": 48, "650 nm": 48}, "permittivity_at_633_nm": {"ε1": 5.7, "ε2": 18}, "interband_ε2": {"0.5 eV": 59, "0.75 eV": 21, "1 eV": 11, "1.25 eV": 13, "1.5 eV": 19, "2 eV": 18, "3 eV": 12, "5 eV": 4.3}, "colour_CIELAB": {"L*": 76, "a*": -2, "b*": 4, "C*": 4}, "sunlight_absorbed_by_an_opaque_piece_percent": 50, "daylight_through_a_10_nm_film_percent": 26, "absorption_of_a_small_sphere_in_water_um2_per_um3": {"400 to 700 nm": 16, "700 to 1350 nm": 6.8}, "mean_interband_ε2_from_800_to_2500_nm": 20}, "structure": {"cell": {"a": 10.239}, "sites": [["Ni", "4a", 0, 0, 0], ["Rh", "4c", 0.25, 0.25, 0.25], ["Rh", "16e", 0.6269, 0.6269, 0.6269], ["Se", "16e", 0.3838, 0.3838, 0.3838], ["Se", "16e", 0.8698, 0.8698, 0.8698]], "relaxed_in": "r²SCAN", "starting_structure": "a calculated one from the Alexandria database"}, "ground_state": {"method": "r²SCAN", "program": "dft", "energy_above_hull_meV_per_atom": 28, "magnetic_order": "none"}, "notes_on_the_results": {"notes": ["The mean ε₁ first rises through zero at 1.03 eV, but with an ε₂ of 12 that is too damped to count as a plasmon. The lowest zero that is sharp, or has little loss, is the plasmon at 20.33 eV.", "Up to 8 eV, the mean ε₂ of the transitions between bands has local peaks of 19 at 2.1 eV and 6.2 at 5.5 eV. It is already over 1 at 0.3 eV, the lowest energy that is looked at, so no onset is given. A clear window, in which it stays under 1 just above the plasmon, is looked for only where the plasmon lies under 5 eV.", "Between 0.5 and 5 eV, a small sphere of it in water absorbs with its most prominent peak at 4.80 eV, where its cross-section for each volume is 91 μm² per μm³ and ε is −1.5 + 4.8i. The sphere's plasmon needs ε₁ near −3.5 and a small ε₂."]}, "run_times": {"this_property": ["r²SCAN single point with independent-particle optics (14 atoms, 6×6×6 k-mesh, 224 bands, k·p interpolation between the k-points): 3.3 min on 4 vCPUs (Intel Xeon)."]}}